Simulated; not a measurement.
{"formula": "CaAu3Sn3", "space_group": "P2_1/m", "property": "orbital make-up of the electronic states", "method": {"name": "r²SCAN, with Löwdin's projections of the states", "program": "our DFT code", "known_error": "In our tests on 61 crystals, our DFT code and VASP agreed within 0.05 eV on a centre and 1 point on a share nine times in ten, but another choice of orbitals often changes a share by 10 to 60% of itself, and typically moves a centre by 0.1 eV, or by 0.3 for an early metal's d and 0.7 for a metal's p."}, "notes": ["Our DFT code projects the states on free atoms' orbitals, made orthogonal by Löwdin's method, and our own script averages over energy, so counts and shares are approximate.", "A shell's centre is the mean energy of the middle 80% of its filled states, over all its element's atoms, and its marks are the means around their 10% and 90% points. Its count includes its share of the bonds, so a formally empty shell has one too.", "Energies are from the Fermi level, and states are counted down to −12 eV, or −17 for Sn 5s and Sn 5p. A shell may have gaps between its marks, so its centre is a mean and needn't be a level. Weight in a distant band can pull a mark far out, and the centre too.", "Densities of states are of both spins, and are converged to about 5%, except beside narrow peaks and in dips. Those at the Fermi level are averaged over about 0.1 eV, so beside a steep edge they take in its tail.", "The rest of the states lies in shells that aren't named, such as most elements' outer s, or in no orbital, as between the atoms. Most metals' empty p shells aren't projected on, so their neighbours' counts and shares take in part of that weight.", "The empty d shell of Ca is projected on for the shares, and not for the counts.", "The d shell of Ca is wide enough to take in part of the neighbours' states, so its weight at the Fermi level can be too high.", "These states are calculated without spin–orbit coupling, which would split Au 5d and Sn 5p."], "structure": {"cell": {"a": 8.637, "b": 4.687, "c": 9.241, "beta": 117.31}, "sites": [["Ca", "2e", 0.1692, 0.25, 0.3191], ["Au", "2e", 0.0108, 0.25, 0.6023], ["Au", "2e", 0.5826, 0.25, 0.4736], ["Au", "2e", 0.8903, 0.25, 0.9279], ["Sn", "2e", 0.2272, 0.25, 0.9483], ["Sn", "2e", 0.5291, 0.25, 0.751], ["Sn", "2e", 0.7474, 0.25, 0.2791]], "relaxed_in": "r²SCAN", "starting_structure": "a calculated one from the Alexandria database"}, "values": {"filled_shells": {"Au 5d": {"electrons_per_atom": 9.7, "centre_eV": -4.88, "lower_mark_eV": -6.1, "upper_mark_eV": -3.6}, "Sn 5s": {"electrons_per_atom": 1.7, "centre_eV": -6.89, "lower_mark_eV": -9.8, "upper_mark_eV": -1.8}, "Sn 5p": {"electrons_per_atom": 2.7, "centre_eV": -3.21, "lower_mark_eV": -7.3, "upper_mark_eV": -0.5}}, "states_at_the_fermi_level_per_eV_per_atom": 0.36, "mean_states_per_eV_per_atom_in_ranges_from_the_fermi_level": {"−1.5 to 0 eV": 0.39, "−0.3 to 0 eV": 0.35, "0 to 0.3 eV": 0.4, "0 to 1.5 eV": 0.37}, "shares_at_the_fermi_level_percent": {"Sn 5p": 54, "Ca 3d": 10, "Sn 5s": 9, "Au 5d": 7, "the rest": 20}, "states_at_the_fermi_level_per_eV_per_atom_of_its_element": {"Ca 3d": 0.26, "Au 5d": 0.059, "Sn 5s": 0.077, "Sn 5p": 0.46}}, "ground_state": {"method": "r²SCAN", "program": "our DFT code", "energy_above_hull_meV_per_atom": 75, "magnetic_order": "none"}, "notes_on_the_results": {"notes": ["Within 1.5 eV of the Fermi level the density of states, per eV and atom and averaged over about 0.1 eV, is highest (0.52) at +1.40 eV. Within 1.5 eV of the Fermi level it is lowest (0.24) at +1.10 eV."]}, "run_times": {"this_property": ["Our DFT code, r²SCAN single point with density of states, 2 runs (14 atoms, 200 k-points, 1,008-point k-mesh for the density of states): 2.4 to 3.1 min each on 16 vCPUs (Intel Xeon).", "Of these, the runs added for the analysis of the shells (methods run: r²SCAN) used 38 vCPU-minutes.", "Of these, the runs added for the analysis of the Fermi level (methods run: r²SCAN) used 50 vCPU-minutes.", "A calculation may also rest on runs that weren't added for it."]}}